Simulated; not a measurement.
{"material": "amorphous Ga₀.₉Si₀.₁O₁.₅₅ on Si", "family": "amorphous insulators on silicon, germanium and other cubic channels", "design": {"channel": "Si", "host": "Ga", "guest": "Si", "share": 0.1, "nitrogen": 0}, "what": "one periodic stack of amorphous Ga₀.₉Si₀.₁O₁.₅₅ and Si(001), with two interfaces", "formula": "Ga48O98Si93", "method": "A stack is periodic, with two abrupt interfaces on Si(001), and has no native oxide, interlayer, hydrogen or fixed charge. The insulator has just enough extra anions to take the electrons of the faces' cut bonds. The insulator was melted and quenched between the faces by the learned potential PET-MAD, with every mass set to 25 u, under restraints that keep the channel whole, its back bonds free of anions, the anions apart and the film unpolarised. Then r²SCAN relaxed it for up to about eight steps at one k-point, with the channel's inner planes held, and lined up the two sides by the potentials at their atoms. The insulator's edges are medians over 6 cells of the glass alone, which PET-MAD quenched and r²SCAN relaxed. They are from PBE0 with 1/ε∞ of exact exchange, in one snapshot of PET-MAD's zero-point and 300 K vibrations. The channel's edges are HSE06's at r²SCAN's lattice, with the valence edge raised as spin–orbit coupling raises r²SCAN's. The code is our DFT code, but for the channel's lattice and spin–orbit shift and the glass's ε∞, which are VASP's.", "check_against_measurements": {"summary": "This method failed its check, against internal photoemission from one group on 12 channels and photoemission from seven groups on silicon. Between channels, a change in the insulator's conduction edge over the channel's valence edge was 0.68 eV off (root mean square), where 0.5 was allowed and predicting no change gives 0.70. A change of insulator was 0.69 eV off for electrons, against 0.64, and 0.87 for holes, against 0.92. Without silica, both were about twice as far off as predicting no change. Against internal photoemission, the conduction edges of insulators other than silica lay 0.5 eV too low on silicon, on average, and 0.5 eV too high on germanium. Barriers for holes were 0.7 eV too high on average, and Al₂O₃'s and HfO₂'s on silicon 0.9 to 2.3 eV too high. Nine of the alloy channels weren't compared, SiGe among them. The channel's gap, which the barrier for electrons subtracts, is unchecked, as are the density, the permittivity and the bonds.", "properties": {}}, "caveats": ["The potential feels no long-range field, and it sets where the ions near the interface end up, and so the interface's dipole. Melting eight pairs again in r²SCAN moved their mean barriers by up to 0.7 eV, and the standard errors leave that out.", "A stack has a gap if r²SCAN gives it over 0.3 eV at its one k-point. The others are averaged in, and the mean is unsound if they are the majority.", "By our own rule, a cell is partly crystallised if its cations' strongest Bragg peak is over half a perfect crystal's. Glassy ones have 0.15 to 0.4 of it, and some lie between.", "The hybrid's gaps of these glasses can miss those of real films by about 2 eV either way. Silica's is 9.9 eV against a measured 8.9 (Afanas'ev and Stesmans, 2000)."], "this_stack": {"electron_barrier_ev": null, "hole_barrier_ev": null, "r2scan_gap_at_one_k_point_ev": 0.085}, "mean_of_all_stacks": {"electron_barrier_ev": null, "hole_barrier_ev": null, "percent_with_a_gap": 0.0}, "partly_crystallised": false, "strongest_bragg_peak_of_the_cations": 0.228, "mean_atom_of_the_channel_faces": {"bonds_to_insulator_anions": 2.0, "bonds_to_insulator_cations": 0.0, "bonds_along_the_face": 0.0, "share_with_under_four_bonds": 0.0}, "largest_force_left_ev_angstrom": 0.055, "quench_ps": 15.0, "structure_from_learned_potential": {"lattice_angstrom": [[10.88, 0.0, 0.0], [0.0, 10.88, 0.0], [0.0, 0.0, 31.517]], "sites_fractional": [["Si", 0.9842, 0.9639, 0.4387], ["Si", 0.2804, 0.2649, 0.4294], ["Si", 0.9586, 0.4509, 0.4441], ["Si", 0.2484, 0.7497, 0.4375], ["Si", 0.552, 0.0448, 0.4316], ["Si", 0.757, 0.2481, 0.4222], ["Si", 0.4972, 0.4635, 0.4347], ["Si", 0.7584, 0.7703, 0.4333], ["Si", 0.1193, 0.3732, 0.395], ["Si", 0.3878, 0.1251, 0.3875], ["Si", 0.1289, 0.8705, 0.3911], ["Si", 0.3853, 0.6259, 0.3956], ["Si", 0.6273, 0.3743, 0.3833], ["Si", 0.8919, 0.1154, 0.3895], ["Si", 0.6292, 0.882, 0.3885], ["Si", 0.8722, 0.6137, 0.3965], ["Si", 0.0057, 0.2506, 0.3466], ["Si", 0.2513, 0.999, 0.3471], ["Si", 0.9984, 0.7436, 0.349], ["Si", 0.2497, 0.5034, 0.3502], ["Si", 0.501, 0.25, 0.3424], ["Si", 0.7564, 0.0022, 0.3451], ["Si", 0.4997, 0.7514, 0.3477], ["Si", 0.7536, 0.5052, 0.3455], ["Si", 0.125, 0.125, 0.302], ["Si", 0.375, 0.375, 0.302], ["Si", 0.125, 0.625, 0.302], ["Si", 0.375, 0.875, 0.302], ["Si", 0.625, 0.125, 0.302], ["Si", 0.875, 0.375, 0.302], ["Si", 0.625, 0.625, 0.302], ["Si", 0.875, 0.875, 0.302], ["Si", 0.0, 0.0, 0.2589], ["Si", 0.25, 0.25, 0.2589], ["Si", 0.0, 0.5, 0.2589], ["Si", 0.25, 0.75, 0.2589], ["Si", 0.5, 0.0, 0.2589], ["Si", 0.75, 0.25, 0.2589], ["Si", 0.5, 0.5, 0.2589], ["Si", 0.75, 0.75, 0.2589], ["Si", 0.125, 0.375, 0.2157], ["Si", 0.375, 0.125, 0.2157], ["Si", 0.125, 0.875, 0.2157], ["Si", 0.375, 0.625, 0.2157], ["Si", 0.625, 0.375, 0.2157], ["Si", 0.875, 0.125, 0.2157], ["Si", 0.625, 0.875, 0.2157], ["Si", 0.875, 0.625, 0.2157], ["Si", 0.0, 0.25, 0.1726], ["Si", 0.25, 0.0, 0.1726], ["Si", 0.0, 0.75, 0.1726], ["Si", 0.25, 0.5, 0.1726], ["Si", 0.5, 0.25, 0.1726], ["Si", 0.75, 0.0, 0.1726], ["Si", 0.5, 0.75, 0.1726], ["Si", 0.75, 0.5, 0.1726], ["Si", 0.125, 0.125, 0.1294], ["Si", 0.375, 0.375, 0.1294], ["Si", 0.125, 0.625, 0.1294], ["Si", 0.375, 0.875, 0.1294], ["Si", 0.625, 0.125, 0.1294], ["Si", 0.875, 0.375, 0.1294], ["Si", 0.625, 0.625, 0.1294], ["Si", 0.875, 0.875, 0.1294], ["Si", 0.9994, 0.0013, 0.0862], ["Si", 0.25, 0.2513, 0.0845], ["Si", 0.0022, 0.4977, 0.0861], ["Si", 0.251, 0.7502, 0.0861], ["Si", 0.5003, 0.0017, 0.086], ["Si", 0.7485, 0.2502, 0.0876], ["Si", 0.499, 0.5012, 0.0852], ["Si", 0.7486, 0.7509, 0.0856], ["Si", 0.1248, 0.3735, 0.04], ["Si", 0.3796, 0.1296, 0.0417], ["Si", 0.1273, 0.8804, 0.0437], ["Si", 0.3767, 0.6271, 0.0412], ["Si", 0.6267, 0.3745, 0.044], ["Si", 0.8712, 0.1255, 0.0445], ["Si", 0.626, 0.8779, 0.0421], ["Si", 0.8759, 0.6249, 0.0442], ["Si", 0.9686, 0.2692, 0.0006], ["Si", 0.2687, 0.9891, 0.9999], ["Si", 0.0216, 0.7319, 0.0035], ["Si", 0.2303, 0.5233, 0.9981], ["Si", 0.5303, 0.2306, 0.9987], ["Si", 0.735, 0.0189, 0.9988], ["Si", 0.4765, 0.7809, 0.9996], ["Si", 0.7684, 0.4816, 0.0019], ["Ga", 0.4913, 0.2149, 0.808], ["Ga", 0.2956, 0.791, 0.8389], ["O", 0.4916, 0.0318, 0.5976], ["O", 0.6704, 0.2428, 0.6178], ["O", 0.865, 0.793, 0.8763], ["O", 0.5334, 0.5868, 0.8799], ["O", 0.5354, 0.2326, 0.5307], ["Ga", 0.1743, 0.564, 0.7057], ["Si", 0.8243, 0.9836, 0.5999], ["O", 0.1528, 0.6564, 0.4597], ["O", 0.9316, 0.8545, 0.725], ["O", 0.444, 0.8545, 0.864], ["Ga", 0.0455, 0.0536, 0.6242], ["O", 0.0293, 0.5425, 0.8998], ["O", 0.9596, 0.933, 0.5836], ["Ga", 0.8284, 0.5364, 0.664], ["Ga", 0.2018, 0.5639, 0.9034], ["O", 0.4751, 0.2875, 0.6751], ["O", 0.9212, 0.9554, 0.8117], ["Ga", 0.9979, 0.3186, 0.6855], ["Ga", 0.6355, 0.3933, 0.526], ["Ga", 0.7201, 0.6707, 0.7517], ["O", 0.798, 0.5267, 0.871], ["O", 0.268, 0.4002, 0.6226], ["O", 0.8792, 0.1165, 0.6152], ["Ga", 0.1316, 0.6276, 0.7905], ["Ga", 0.1856, 0.0833, 0.698], ["O", 0.576, 0.0407, 0.7054], ["O", 0.9727, 0.7777, 0.9586], ["O", 0.9881, 0.5351, 0.8095], ["O", 0.239, 0.2755, 0.7108], ["Ga", 0.899, 0.4557, 0.768], ["Ga", 0.5971, 0.1466, 0.5764], ["Ga", 0.0127, 0.8678, 0.5308], ["O", 0.4967, 0.284, 0.9519], ["O", 0.6553, 0.1514, 0.4448], ["O", 0.6657, 0.7253, 0.568], ["O", 0.5243, 0.8154, 0.6396], ["Ga", 0.0498, 0.9018, 0.8458], ["O", 0.8196, 0.5204, 0.6029], ["Ga", 0.5507, 0.2235, 0.9022], ["O", 0.0022, 0.3304, 0.5849], ["Si", 0.7547, 0.697, 0.5241], ["O", 0.6496, 0.1724, 0.7973], ["O", 0.7862, 0.3263, 0.5467], ["Ga", 0.6572, 0.5184, 0.9072], ["Ga", 0.0496, 0.7868, 0.6877], ["O", 0.8473, 0.3448, 0.4499], ["O", 0.2587, 0.1921, 0.4732], ["O", 0.7513, 0.4104, 0.7993], ["O", 0.8878, 0.756, 0.5278], ["O", 0.31, 0.6819, 0.7937], ["O", 0.7755, 0.9085, 0.6406], ["Ga", 0.9336, 0.6349, 0.8572], ["Ga", 0.365, 0.476, 0.5754], ["O", 0.2888, 0.7042, 0.8911], ["O", 0.5072, 0.9953, 0.4784], ["Ga", 0.459, 0.7168, 0.9033], ["Ga", 0.3318, 0.3774, 0.6762], ["O", 0.1262, 0.63, 0.9917], ["O", 0.1697, 0.1161, 0.59], ["O", 0.4504, 0.828, 0.5397], ["Ga", 0.308, 0.7358, 0.5623], ["O", 0.2328, 0.2258, 0.8045], ["O", 0.9964, 0.201, 0.9566], ["O", 0.1459, 0.242, 0.8899], ["O", 0.1499, 0.7724, 0.5386], ["O", 0.0966, 0.945, 0.6681], ["O", 0.7049, 0.9967, 0.5686], ["O", 0.8222, 0.0623, 0.7272], ["O", 0.5693, 0.4661, 0.479], ["Si", 0.5254, 0.9769, 0.8487], ["O", 0.2926, 0.58, 0.5341], ["O", 0.5701, 0.5818, 0.7562], ["Ga", 0.6061, 0.4109, 0.7628], ["Ga", 0.1012, 0.1127, 0.925], ["Ga", 0.1685, 0.3212, 0.761], ["O", 0.6791, 0.8087, 0.7197], ["Ga", 0.7857, 0.852, 0.8266], ["O", 0.6477, 0.517, 0.6576], ["O", 0.7874, 0.9718, 0.9538], ["O", 0.4031, 0.773, 0.708], ["O", 0.9098, 0.3129, 0.8541], ["Ga", 0.4081, 0.6363, 0.7459], ["O", 0.3877, 0.632, 0.6051], ["O", 0.3681, 0.8809, 0.989], ["O", 0.0693, 0.4707, 0.671], ["O", 0.4378, 0.274, 0.8615], ["O", 0.2906, 0.8557, 0.607], ["O", 0.0254, 0.9804, 0.4877], ["O", 0.5425, 0.4627, 0.5717], ["Ga", 0.3178, 0.0217, 0.5993], ["Ga", 0.1665, 0.2902, 0.5884], ["O", 0.6391, 0.9212, 0.8226], ["O", 0.2046, 0.4502, 0.8568], ["O", 0.8716, 0.3791, 0.9881], ["O", 0.6317, 0.1236, 0.9875], ["O", 0.1081, 0.0678, 0.7533], ["O", 0.3798, 0.3722, 0.4419], ["O", 0.7978, 0.7051, 0.8006], ["Ga", 0.6818, 0.1436, 0.7425], ["O", 0.5678, 0.0632, 0.8877], ["Ga", 0.1292, 0.606, 0.5154], ["O", 0.9385, 0.6763, 0.6567], ["O", 0.1868, 0.4867, 0.7611], ["O", 0.8682, 0.8693, 0.4411], ["Ga", 0.5383, 0.8709, 0.6944], ["O", 0.7632, 0.548, 0.5245], ["O", 0.7034, 0.5372, 0.9605], ["O", 0.4582, 0.3472, 0.7753], ["O", 0.4283, 0.0538, 0.8172], ["O", 0.0847, 0.7329, 0.838], ["O", 0.6717, 0.3432, 0.8827], ["O", 0.0227, 0.9807, 0.8974], ["O", 0.0015, 0.4841, 0.4938], ["O", 0.3463, 0.5353, 0.7009], ["O", 0.27, 0.4901, 0.9497], ["Ga", 0.2756, 0.2977, 0.8567], ["Si", 0.3985, 0.9262, 0.5039], ["Ga", 0.9, 0.8866, 0.9253], ["Ga", 0.5673, 0.8715, 0.5855], ["O", 0.678, 0.3066, 0.7217], ["Ga", 0.3531, 0.7418, 0.6484], ["Si", 0.7829, 0.3873, 0.8505], ["O", 0.2234, 0.0471, 0.9557], ["O", 0.0629, 0.1759, 0.6677], ["O", 0.0486, 0.5609, 0.5684], ["O", 0.3351, 0.0347, 0.5331], ["Ga", 0.6388, 0.3428, 0.6646], ["Ga", 0.6527, 0.5679, 0.5983], ["O", 0.2942, 0.3238, 0.5502], ["Ga", 0.2623, 0.0584, 0.7883], ["Ga", 0.9591, 0.9979, 0.7566], ["O", 0.6919, 0.7415, 0.4793], ["O", 0.8203, 0.5489, 0.7263], ["Ga", 0.0591, 0.5928, 0.6244], ["O", 0.8468, 0.354, 0.6614], ["O", 0.9934, 0.3279, 0.7457], ["O", 0.2093, 0.9378, 0.8269], ["Ga", 0.3647, 0.203, 0.5177], ["O", 0.3175, 0.8468, 0.4708], ["O", 0.1792, 0.6843, 0.6569], ["O", 0.3154, 0.0816, 0.6561], ["Ga", 0.4331, 0.1297, 0.6937], ["Ga", 0.8403, 0.2838, 0.603], ["O", 0.3332, 0.0565, 0.7353], ["Ga", 0.046, 0.3829, 0.8765], ["O", 0.5287, 0.7423, 0.9537], ["Ga", 0.9072, 0.4653, 0.5488], ["Ga", 0.7984, 0.913, 0.6965], ["O", 0.1121, 0.6977, 0.7358]]}, "structure_after_r2scan": {"lattice_angstrom": [[10.88, 0.0, 0.0], [0.0, 10.88, 0.0], [0.0, 0.0, 31.517]], "sites_fractional": [["Si", 0.9791, 0.966, 0.4364], ["Si", 0.2747, 0.2671, 0.4271], ["Si", 0.9512, 0.4532, 0.4412], ["Si", 0.242, 0.7508, 0.4351], ["Si", 0.5463, 0.0482, 0.4303], ["Si", 0.7521, 0.2487, 0.4211], ["Si", 0.4904, 0.4641, 0.4326], ["Si", 0.7541, 0.7729, 0.4314], ["Si", 0.1146, 0.3758, 0.394], ["Si", 0.384, 0.1273, 0.3865], ["Si", 0.1246, 0.8732, 0.3898], ["Si", 0.382, 0.6269, 0.3954], ["Si", 0.623, 0.3751, 0.3826], ["Si", 0.888, 0.1167, 0.3891], ["Si", 0.6243, 0.8847, 0.3879], ["Si", 0.8675, 0.6157, 0.3957], ["Si", 0.0037, 0.25, 0.3461], ["Si", 0.2506, 0.999, 0.3463], ["Si", 0.9964, 0.7435, 0.3482], ["Si", 0.2488, 0.5033, 0.3496], ["Si", 0.5001, 0.2492, 0.3418], ["Si", 0.7548, 0.0017, 0.3447], ["Si", 0.4981, 0.7507, 0.3472], ["Si", 0.7519, 0.5042, 0.3449], ["Si", 0.125, 0.125, 0.302], ["Si", 0.375, 0.375, 0.302], ["Si", 0.125, 0.625, 0.302], ["Si", 0.375, 0.875, 0.302], ["Si", 0.625, 0.125, 0.302], ["Si", 0.875, 0.375, 0.302], ["Si", 0.625, 0.625, 0.302], ["Si", 0.875, 0.875, 0.302], ["Si", 0.0, 0.0, 0.2589], ["Si", 0.25, 0.25, 0.2589], ["Si", 0.0, 0.5, 0.2589], ["Si", 0.25, 0.75, 0.2589], ["Si", 0.5, 0.0, 0.2589], ["Si", 0.75, 0.25, 0.2589], ["Si", 0.5, 0.5, 0.2589], ["Si", 0.75, 0.75, 0.2589], ["Si", 0.125, 0.375, 0.2157], ["Si", 0.375, 0.125, 0.2157], ["Si", 0.125, 0.875, 0.2157], ["Si", 0.375, 0.625, 0.2157], ["Si", 0.625, 0.375, 0.2157], ["Si", 0.875, 0.125, 0.2157], ["Si", 0.625, 0.875, 0.2157], ["Si", 0.875, 0.625, 0.2157], ["Si", 0.0, 0.25, 0.1726], ["Si", 0.25, 0.0, 0.1726], ["Si", 0.0, 0.75, 0.1726], ["Si", 0.25, 0.5, 0.1726], ["Si", 0.5, 0.25, 0.1726], ["Si", 0.75, 0.0, 0.1726], ["Si", 0.5, 0.75, 0.1726], ["Si", 0.75, 0.5, 0.1726], ["Si", 0.125, 0.125, 0.1294], ["Si", 0.375, 0.375, 0.1294], ["Si", 0.125, 0.625, 0.1294], ["Si", 0.375, 0.875, 0.1294], ["Si", 0.625, 0.125, 0.1294], ["Si", 0.875, 0.375, 0.1294], ["Si", 0.625, 0.625, 0.1294], ["Si", 0.875, 0.875, 0.1294], ["Si", 0.9978, 0.0028, 0.0854], ["Si", 0.2488, 0.2512, 0.0846], ["Si", 0.9992, 0.4992, 0.0861], ["Si", 0.25, 0.7494, 0.0862], ["Si", 0.4993, 0.0019, 0.0859], ["Si", 0.7507, 0.2492, 0.0858], ["Si", 0.4988, 0.5011, 0.0852], ["Si", 0.747, 0.752, 0.0853], ["Si", 0.1224, 0.3751, 0.0402], ["Si", 0.3757, 0.1278, 0.0414], ["Si", 0.1216, 0.8751, 0.0441], ["Si", 0.3757, 0.6271, 0.0409], ["Si", 0.6225, 0.3724, 0.0431], ["Si", 0.8747, 0.1256, 0.0396], ["Si", 0.622, 0.8769, 0.0411], ["Si", 0.8713, 0.6241, 0.0435], ["Si", 0.9692, 0.281, 0.9969], ["Si", 0.2611, 0.9851, 0.0022], ["Si", 0.0182, 0.7275, 0.0027], ["Si", 0.2283, 0.5229, 0.9993], ["Si", 0.5251, 0.2278, 0.9982], ["Si", 0.7291, 0.018, 0.9979], ["Si", 0.4696, 0.7821, 0.9986], ["Si", 0.7612, 0.4828, 0.0016], ["Ga", 0.4746, 0.2099, 0.8064], ["Ga", 0.2719, 0.7851, 0.8396], ["O", 0.4772, 0.0361, 0.5961], ["O", 0.6544, 0.248, 0.6158], ["O", 0.8572, 0.7831, 0.8747], ["O", 0.5211, 0.5863, 0.879], ["O", 0.5219, 0.2364, 0.5289], ["Ga", 0.1573, 0.5662, 0.704], ["Si", 0.8104, 0.9886, 0.5966], ["O", 0.1434, 0.6598, 0.4573], ["O", 0.9144, 0.8537, 0.722], ["O", 0.4212, 0.8522, 0.8636], ["Ga", 0.0301, 0.0571, 0.6212], ["O", 0.0156, 0.5309, 0.9039], ["O", 0.9462, 0.9391, 0.5805], ["Ga", 0.8135, 0.5336, 0.6624], ["Ga", 0.1894, 0.5518, 0.906], ["O", 0.4542, 0.2887, 0.6723], ["O", 0.9031, 0.9455, 0.8106], ["Ga", 0.987, 0.3192, 0.6849], ["Ga", 0.6219, 0.3938, 0.5234], ["Ga", 0.6979, 0.6701, 0.7472], ["O", 0.7824, 0.5271, 0.8704], ["O", 0.2537, 0.4024, 0.6193], ["O", 0.8641, 0.1223, 0.6116], ["Ga", 0.1138, 0.6336, 0.7884], ["Ga", 0.1651, 0.0778, 0.696], ["O", 0.5553, 0.0424, 0.7027], ["O", 0.9669, 0.7678, 0.957], ["O", 0.9698, 0.5481, 0.8077], ["O", 0.215, 0.2823, 0.7079], ["Ga", 0.8825, 0.461, 0.7679], ["Ga", 0.5829, 0.1498, 0.5744], ["Ga", 0.0014, 0.8717, 0.5277], ["O", 0.4863, 0.2817, 0.9515], ["O", 0.6506, 0.153, 0.4443], ["O", 0.6537, 0.7289, 0.5658], ["O", 0.5082, 0.8177, 0.6365], ["Ga", 0.0323, 0.9, 0.8457], ["O", 0.8078, 0.5187, 0.6012], ["Ga", 0.5345, 0.2232, 0.9011], ["O", 0.9882, 0.3331, 0.5813], ["Si", 0.744, 0.7013, 0.522], ["O", 0.6323, 0.1692, 0.794], ["O", 0.7717, 0.3293, 0.5447], ["Ga", 0.6421, 0.5183, 0.9076], ["Ga", 0.0328, 0.7872, 0.685], ["O", 0.8416, 0.3468, 0.4485], ["O", 0.2475, 0.192, 0.4704], ["O", 0.7387, 0.4069, 0.799], ["O", 0.8766, 0.7605, 0.5267], ["O", 0.293, 0.6865, 0.7912], ["O", 0.7628, 0.9134, 0.6375], ["Ga", 0.9292, 0.6213, 0.8618], ["Ga", 0.3519, 0.4792, 0.5723], ["O", 0.2748, 0.6914, 0.8905], ["O", 0.4981, 0.999, 0.4771], ["Ga", 0.4429, 0.7138, 0.9028], ["Ga", 0.3116, 0.3799, 0.6735], ["O", 0.1263, 0.6303, 0.9894], ["O", 0.1553, 0.121, 0.5879], ["O", 0.4381, 0.8318, 0.538], ["Ga", 0.2946, 0.7388, 0.5592], ["O", 0.223, 0.2254, 0.8003], ["O", 0.0078, 0.2449, 0.9464], ["O", 0.1316, 0.2057, 0.8812], ["O", 0.1368, 0.7743, 0.5361], ["O", 0.0793, 0.9437, 0.6645], ["O", 0.6897, 0.0003, 0.5659], ["O", 0.8028, 0.0586, 0.7259], ["O", 0.5642, 0.4716, 0.4768], ["Si", 0.5051, 0.9723, 0.848], ["O", 0.2804, 0.5823, 0.531], ["O", 0.5512, 0.5776, 0.7523], ["Ga", 0.5918, 0.4089, 0.7621], ["Ga", 0.0899, 0.1038, 0.9246], ["Ga", 0.1537, 0.3258, 0.7599], ["O", 0.6611, 0.8082, 0.7148], ["Ga", 0.7675, 0.8408, 0.8264], ["O", 0.6331, 0.517, 0.6543], ["O", 0.7787, 0.9687, 0.9523], ["O", 0.3857, 0.7736, 0.705], ["O", 0.8975, 0.3157, 0.8563], ["Ga", 0.3898, 0.6372, 0.7438], ["O", 0.369, 0.6343, 0.6026], ["O", 0.3613, 0.8818, 0.9866], ["O", 0.0567, 0.4714, 0.6688], ["O", 0.4216, 0.2693, 0.8594], ["O", 0.275, 0.8587, 0.6042], ["O", 0.02, 0.9855, 0.4857], ["O", 0.5293, 0.4675, 0.5686], ["Ga", 0.303, 0.0245, 0.5966], ["Ga", 0.1526, 0.2946, 0.5844], ["O", 0.6221, 0.9146, 0.8243], ["O", 0.1807, 0.4308, 0.8632], ["O", 0.8651, 0.3835, 0.9854], ["O", 0.628, 0.1236, 0.9851], ["O", 0.0881, 0.0612, 0.7517], ["O", 0.3751, 0.3711, 0.4425], ["O", 0.7702, 0.7035, 0.796], ["Ga", 0.6633, 0.1433, 0.7393], ["O", 0.5457, 0.0627, 0.8859], ["Ga", 0.1172, 0.6085, 0.5124], ["O", 0.9223, 0.6752, 0.6547], ["O", 0.1709, 0.4914, 0.7603], ["O", 0.865, 0.8692, 0.4411], ["Ga", 0.5199, 0.8724, 0.6912], ["O", 0.7532, 0.5527, 0.5237], ["O", 0.6956, 0.539, 0.9599], ["O", 0.4446, 0.3416, 0.7728], ["O", 0.412, 0.0477, 0.8143], ["O", 0.0805, 0.7322, 0.8388], ["O", 0.6553, 0.3424, 0.8815], ["O", 0.0061, 0.9739, 0.8981], ["O", 0.9922, 0.4868, 0.4916], ["O", 0.3281, 0.5365, 0.6987], ["O", 0.2654, 0.4807, 0.9511], ["Ga", 0.2578, 0.2864, 0.8549], ["Si", 0.3879, 0.93, 0.5016], ["Ga", 0.8865, 0.8745, 0.9256], ["Ga", 0.5537, 0.875, 0.5831], ["O", 0.6597, 0.3071, 0.719], ["Ga", 0.335, 0.7445, 0.6455], ["Si", 0.7699, 0.3865, 0.8509], ["O", 0.2015, 0.0474, 0.9603], ["O", 0.0431, 0.1725, 0.6668], ["O", 0.0363, 0.564, 0.5662], ["O", 0.3234, 0.0377, 0.5312], ["Ga", 0.6173, 0.3451, 0.6625], ["Ga", 0.643, 0.5693, 0.5947], ["O", 0.2819, 0.3269, 0.547], ["Ga", 0.2424, 0.0554, 0.7865], ["Ga", 0.9383, 0.993, 0.756], ["O", 0.6834, 0.7451, 0.4772], ["O", 0.8022, 0.5473, 0.7243], ["Ga", 0.0435, 0.5935, 0.6221], ["O", 0.8369, 0.3546, 0.6597], ["O", 0.9785, 0.3345, 0.7449], ["O", 0.1905, 0.9367, 0.8255], ["Ga", 0.3527, 0.2059, 0.5144], ["O", 0.3077, 0.8489, 0.4692], ["O", 0.1622, 0.6865, 0.6545], ["O", 0.2968, 0.0804, 0.654], ["Ga", 0.4122, 0.1315, 0.6917], ["Ga", 0.8255, 0.2905, 0.6013], ["O", 0.3118, 0.0579, 0.733], ["Ga", 0.0283, 0.3528, 0.8911], ["O", 0.5189, 0.7411, 0.9521], ["Ga", 0.8967, 0.4668, 0.5456], ["Ga", 0.7819, 0.9129, 0.6935], ["O", 0.0962, 0.7008, 0.7334]]}, "definitions": "The barrier for holes is the channel's valence edge less the insulator's, and that for electrons is the insulator's conduction edge less the channel's. By our own rule, the glass's valence edge passes over one filled level for every 20 anions, which in oxides usually puts it 0.2 to 0.7 eV under the highest, and with nitrogen can put it further. Its conduction edge passes over up to as many empty levels that are spread over fewer than ten atoms.", "notes_on_the_results": {"why_null": "Most of this design's stacks have no gap, so charge can cross their interfaces and pin the line-up. The mean barriers are left null, as are those of each stack with no gap."}, "run_times": ["r²SCAN and HSE06 on the channel's crystal in our DFT code (8 atoms): 26 s on 16 vCPUs (Intel Xeon).", "melt, quench and vibrations of the glass with PET-MAD, 6 runs (125 atoms): 2,671 to 3,158 s each on 4 vCPUs (AMD EPYC).", "r²SCAN relaxation of the glass in our DFT code, 6 runs (125 atoms): 157 to 601 s each on 16 vCPUs (AMD EPYC, Intel Xeon).", "levels of the glass in our DFT code, once with HSE06 and twice with dielectric-dependent PBE0, 6 runs (125 atoms): 372 to 672 s each on 16 vCPUs (AMD EPYC).", "melt and quench of the insulator on the channel with PET-MAD, 10 runs (239 atoms): 637 to 1,332 s each on 16 vCPUs (AMD EPYC, Intel Xeon).", "r²SCAN relaxation of the stack in our DFT code, 10 runs (239 atoms): 122 to 452 s each on 16 vCPUs (AMD EPYC, Intel Xeon)."]}